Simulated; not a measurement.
{"material": "amorphous Al₇₀Hf₁₆Si₁₄ oxide", "family": "amorphous high-κ oxides", "design": {"base": "Al", "second": "Si", "second_percent": 14, "third": "Hf", "third_percent": 16, "fourth": null, "fourth_percent": 0, "nitrogen": 0}, "nominal_atomic_percent": {"Al": 26.42, "Hf": 6.04, "O": 62.26, "Si": 5.28}, "method": "One cell of this glass, which learned potentials quenched from the melt and DFT then relaxed. One cell's values scatter about the glass's. Springs kept the hot anions from pairing. So fast a quench leaves more disorder than a real glass has, and the composition may really crystallise or unmix. VASP then calculated the cells in r²SCAN+rVV10 at one k-point, without spin. A cell counts as relaxed if no force is over 0.15 eV/Å. A learned potential proposes how the ions follow a strain or a field, and directions in which it slides are pinned. That can leave one cell's modulus a fifth too high. The moduli are Voigt's averages, an upper bound. Neighbours are counted within 1.32 times the cation's usual distance to its three nearest anions, and their means are over the cations. The mean bond length averages each kind of bond's median. The formation energy is from the elements' crystals and molecules, whose runs had their own cutoff and k-meshes, with no correction. The electrons' responses are plain r²SCAN's. The spectrum is of independent electrons on a finer mesh, with the empty bands raised by HSE06's shift. Tauc's line is fitted where α is 30,000 to 200,000 per cm, and no gap is given where it ends well below the cells' lowest transitions. The index is at 633 nm, from ε∞ in a finite field, with that spectrum's dispersion.", "check_against_measurements": {"summary": "Against measurements on dense films and bulk glasses of oxides and oxynitrides, this method's mean error, and its root-mean-square error in a change, were: density 1% low and 5% (45 cases); Young's modulus 18% low and 21% (29 cases); index 1% high and 3% (34 cases); dielectric constant κ 3% low and 37% (76 cases); Tauc gap 13% low and 23% (31 cases, and 1 with no value). Over amorphous materials of all sorts, they were 1% high and 2% for 50 bond lengths, and 1% high and 13% for 53 coordination numbers. No formation energy or thermal conductivity was compared.", "properties": {"density": {"bar": "met", "least_change_taken_as_resolved": "12%"}, "Young's modulus": {"bar": "missed, with an error in a change of 21% (23% among films), against a bar of 11% and 64% for predicting no change", "least_change_taken_as_resolved": "26%"}, "refractive index": {"bar": "missed, with an error in a change of 4.1% among films, against a bar of 3.5% and 19% for predicting no change", "least_change_taken_as_resolved": "7%"}, "dielectric constant κ": {"bar": "missed, with an error in a change of 37% (45% among films), against a bar of 15% and 90% for predicting no change", "least_change_taken_as_resolved": "57%"}, "Tauc gap": {"bar": "missed, with an error in a change of 23%, against a bar of 9% and 39% for predicting no change", "least_change_taken_as_resolved": "26%"}, "mean bond length": {"bar": "missed, with an error in a change of 2.7% among films, against a bar of 2% and 22% for predicting no change", "least_change_taken_as_resolved": "4%"}, "mean coordination number": {"bar": "missed, with an error in a change of 13% (15% among films), against a bar of 10% and 69% for predicting no change", "least_change_taken_as_resolved": "17%"}}}, "atoms_in_the_cell": {"Al": 26, "Hf": 6, "O": 63, "Si": 6}, "density_g_per_cm3": 4.183, "youngs_modulus_gpa": 138.294, "mean_coordination": 4.816, "mean_bond_length_angstrom": 1.855, "formation_energy_ev_per_atom": -3.254, "static_dielectric_constant": 8.91, "refractive_index": 1.715, "tauc_gap_ev": 5.747, "bulk_modulus_gpa": 113.152, "shear_modulus_gpa": 53.342, "electronic_dielectric_constant": 2.892, "hse06_gap_between_levels_at_gamma_ev": 5.583, "failures": [], "structure_from_the_learned_potential": {"cubic_cell_side_angstrom": 10.555, "positions_angstrom": {"Al": [[0.808, 5.829, 1.259], [4.556, 4.161, 7.643], [6.891, 2.242, 6.93], [6.494, 7.774, 4.351], [2.882, 5.231, 5.112], [2.742, 1.144, 0.254], [7.007, 3.181, 3.94], [1.518, 8.912, 0.893], [6.335, 9.408, 8.073], [0.395, 0.387, 5.886], [10.113, 1.951, 0.386], [9.135, 4.085, 9.052], [2.681, 0.015, 3.239], [2.051, 2.319, 4.363], [8.233, 10.15, 5.766], [6.163, 5.92, 9.164], [6.166, 5.734, 1.91], [9.369, 1.795, 3.545], [10.514, 5.695, 6.716], [3.319, 6.563, 1.09], [7.526, 0.815, 1.637], [3.239, 4.088, 10.023], [9.254, 8.153, 7.502], [7.814, 5.234, 6.216], [5.469, 6.578, 6.572], [1.358, 3.307, 7.254]], "Hf": [[3.762, 9.017, 9.17], [4.244, 3.394, 2.608], [0.432, 0.042, 8.766], [6.131, 8.596, 0.958], [5.797, 0.363, 4.151], [3.751, 1.0, 7.07]], "O": [[4.935, 7.91, 5.332], [7.941, 5.349, 9.59], [0.457, 7.454, 7.151], [0.475, 1.562, 7.347], [5.761, 9.386, 9.761], [1.774, 7.32, 1.618], [0.309, 5.17, 2.785], [3.25, 6.482, 3.945], [7.942, 5.519, 1.746], [6.857, 6.402, 5.336], [3.408, 0.557, 9.251], [5.37, 2.326, 3.966], [10.416, 4.269, 7.846], [5.936, 10.366, 2.131], [6.358, 5.109, 7.474], [7.657, 8.894, 7.034], [9.862, 9.749, 6.726], [4.129, 0.383, 5.24], [7.283, 9.321, 4.433], [2.212, 8.224, 5.395], [3.055, 1.703, 2.987], [7.914, 9.915, 0.712], [9.825, 3.561, 10.531], [8.725, 3.53, 3.418], [5.706, 7.422, 8.155], [8.869, 6.376, 7.223], [0.338, 2.893, 4.132], [6.106, 7.383, 2.706], [5.138, 2.504, 7.279], [9.542, 8.963, 9.151], [6.965, 0.623, 8.322], [5.999, 6.561, 0.272], [2.899, 3.915, 3.97], [9.504, 1.296, 1.862], [7.926, 2.853, 8.388], [2.775, 3.533, 8.376], [4.723, 9.825, 7.486], [1.485, 4.922, 6.14], [9.282, 0.991, 9.625], [9.568, 5.161, 5.211], [9.448, 0.718, 4.934], [3.971, 8.1, 0.473], [4.159, 5.326, 6.338], [2.456, 2.361, 6.103], [7.128, 1.875, 0.275], [2.374, 10.369, 1.469], [6.076, 4.341, 3.007], [4.721, 4.783, 9.316], [10.107, 6.239, 0.18], [1.693, 9.203, 9.71], [8.1, 7.682, 0.325], [3.503, 2.736, 0.625], [3.666, 9.131, 3.399], [7.374, 3.512, 5.71], [1.771, 9.951, 7.17], [4.345, 5.286, 1.693], [10.367, 9.149, 1.115], [6.931, 0.837, 5.846], [2.982, 7.663, 7.897], [1.456, 0.478, 4.449], [7.518, 1.469, 3.304], [1.075, 1.363, 10.262], [2.23, 5.291, 0.275]], "Si": [[9.111, 8.953, 0.189], [3.518, 7.959, 4.479], [8.533, 6.074, 0.404], [1.862, 8.285, 6.954], [7.737, 1.518, 9.396], [10.058, 4.339, 3.871]]}}, "structure_relaxed_by_dft": {"cubic_cell_side_angstrom": 10.539, "positions_angstrom": {"Al": [[0.804, 5.818, 1.24], [4.56, 4.149, 7.631], [6.874, 2.226, 6.927], [6.498, 7.76, 4.348], [2.88, 5.22, 5.098], [2.745, 1.136, 0.256], [6.99, 3.17, 3.946], [1.522, 8.892, 0.884], [6.324, 9.395, 8.049], [0.398, 0.399, 5.882], [10.101, 1.949, 0.389], [9.118, 4.086, 9.035], [2.675, 0.009, 3.233], [2.056, 2.318, 4.345], [8.231, 10.136, 5.754], [6.147, 5.909, 9.156], [6.153, 5.725, 1.916], [9.351, 1.792, 3.541], [10.498, 5.692, 6.704], [3.317, 6.55, 1.097], [7.496, 0.822, 1.645], [3.237, 4.075, 10.004], [9.236, 8.138, 7.496], [7.8, 5.216, 6.209], [5.46, 6.564, 6.564], [1.354, 3.308, 7.238]], "Hf": [[3.771, 8.986, 9.143], [4.246, 3.382, 2.599], [0.433, 0.038, 8.758], [6.122, 8.588, 0.966], [5.778, 0.357, 4.153], [3.717, 1.005, 7.067]], "O": [[4.936, 7.901, 5.33], [7.918, 5.339, 9.578], [0.446, 7.45, 7.119], [0.486, 1.573, 7.343], [5.765, 9.368, 9.743], [1.769, 7.304, 1.609], [0.307, 5.169, 2.769], [3.258, 6.471, 3.933], [7.933, 5.514, 1.756], [6.848, 6.386, 5.33], [3.395, 0.548, 9.234], [5.358, 2.32, 3.979], [10.4, 4.265, 7.833], [5.914, 10.374, 2.127], [6.343, 5.101, 7.464], [7.643, 8.874, 7.016], [9.847, 9.749, 6.733], [4.112, 0.377, 5.242], [7.293, 9.304, 4.417], [2.206, 8.22, 5.366], [3.058, 1.693, 2.974], [7.899, 9.904, 0.735], [9.809, 3.56, 10.514], [8.706, 3.524, 3.426], [5.686, 7.413, 8.147], [8.849, 6.361, 7.222], [0.345, 2.888, 4.106], [6.092, 7.373, 2.707], [5.127, 2.494, 7.273], [9.522, 8.948, 9.142], [6.954, 0.623, 8.303], [5.986, 6.548, 0.277], [2.897, 3.91, 3.955], [9.481, 1.296, 1.858], [7.915, 2.852, 8.378], [2.774, 3.524, 8.358], [4.71, 9.814, 7.471], [1.481, 4.919, 6.124], [9.265, 0.984, 9.618], [9.554, 5.161, 5.203], [9.436, 0.722, 4.93], [3.963, 8.088, 0.476], [4.153, 5.313, 6.325], [2.456, 2.374, 6.081], [7.099, 1.878, 0.277], [2.379, 10.344, 1.461], [6.072, 4.324, 2.999], [4.72, 4.765, 9.308], [10.087, 6.245, 0.164], [1.691, 9.179, 9.684], [8.077, 7.676, 0.337], [3.505, 2.726, 0.618], [3.684, 9.123, 3.387], [7.361, 3.5, 5.711], [1.769, 9.938, 7.156], [4.336, 5.271, 1.698], [10.36, 9.141, 1.113], [6.921, 0.83, 5.838], [2.976, 7.638, 7.869], [1.458, 0.481, 4.447], [7.504, 1.466, 3.31], [1.076, 1.356, 10.254], [2.228, 5.279, 0.268]], "Si": [[9.095, 8.946, 0.198], [3.525, 7.95, 4.466], [8.514, 6.067, 0.406], [1.859, 8.271, 6.927], [7.718, 1.517, 9.386], [10.043, 4.337, 3.859]]}}, "run_times": ["melt and quench on the learned potential PET-MAD-S 1.6 (with VASP's single points, to correct its pressure), 6 runs (98 to 101 atoms): 5,520 to 10,373 s each on 4 vCPUs (AMD EPYC).", "r²SCAN+rVV10 relaxation in VASP, 6 runs (98 to 101 atoms): 230 to 352 s each on 16 vCPUs (AMD EPYC, Intel Xeon).", "r²SCAN response to a field in VASP, 4 runs (98 to 101 atoms): 689 to 1,121 s each on 16 vCPUs (AMD EPYC, Intel Xeon).", "r²SCAN+rVV10 force constants in VASP, 4 runs (98 to 101 atoms): 440 to 737 s each on 16 vCPUs (AMD EPYC, Intel Xeon).", "r²SCAN+rVV10 elastic constants in VASP, 6 runs (98 to 101 atoms): 675 to 947 s each on 16 vCPUs (AMD EPYC, Intel Xeon).", "HSE06 levels in VASP, 4 runs (98 to 101 atoms): 120 to 183 s each on 16 vCPUs (AMD EPYC, Intel Xeon).", "r²SCAN optical spectrum in VASP, 4 runs (98 to 101 atoms): 314 to 621 s each on 16 vCPUs (AMD EPYC, Intel Xeon)."]}